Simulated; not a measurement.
{"formula": "La2Ti2O7", "space_group": "Cmc2_1", "property": "vacancy", "of": {"defect": "O vacancy", "site": ["O", "4a", 0, 0.383, 0.8091], "charge": 0}, "method": {"name": "r²SCAN supercell, relaxed in a fixed cell", "program": "dft", "known_error": "In 25 pure metals the vacancy's energy was 0.3 eV from the measured one on average and up to 1.1 eV off, and O's in twelve oxides 0.8 eV and up to 1.9; no alloy or metallic compound was checked, and of magnetic compounds only two oxides, whose O vacancies were 0.3 and 0.9 eV too high."}, "notes": ["It is in a supercell of 132 atoms that repeats every 11.2 Å.", "In the compound the chemical potential of O is at most its element's, and wherever it is lower, the vacancy costs less by as much.", "Only the neutral defect was calculated, though in a crystal with a gap a charged one may cost less.", "An element's sites are numbered in the order in which the structure lists them.", "The remaining notes are on the crystal's structure and ground state.", "A real form can lie above another if it is made at high pressure or temperature. DFT can also misrank two forms, as r²SCAN puts rutile above anatase, and hcp Co above bcc.", "In a wide-gap oxide of Ti, V, Nb, Ta, Mo or W, the gap in r²SCAN is typically 0 to 15% below the measured edge of absorption, by our tests."], "caution": "The crystal's structure or ground state is in some doubt; see the notes after the results.", "values": {"formation_energy_with_its_atom_put_in_its_element_eV": 5.66, "the_same_with_no_atom_moved_eV": 6.31, "element_as": "O₂ molecules", "change_of_net_moment_muB": null}, "structure": {"cell": {"a": 3.908, "b": 25.593, "c": 5.582}, "sites": [["La", "4a", 0, 0.0525, 0], ["La", "4a", 0, 0.2022, 0.417], ["Ti", "4a", 0, 0.337, 0.4581], ["Ti", "4a", 0, 0.4392, 0.9973], ["O", "4a", 0, 0.0497, 0.5272], ["O", "4a", 0, 0.1535, 1], ["O", "4a", 0, 0.2805, 0.6734], ["O", "4a", 0, 0.2976, 0.1935], ["O", "4a", 0, 0.383, 0.8091], ["O", "4a", 0, 0.4077, 0.3168], ["O", "4a", 0, 0.4889, 0.7371]], "relaxed_in": "r²SCAN", "starting_structure": "a calculated one from the Materials Project"}, "ground_state": {"method": "r²SCAN", "program": "dft", "energy_above_hull_meV_per_atom": 7, "magnetic_order": "none"}, "notes_on_the_results": {"notes": ["Of the sites that DFT relaxed, the cheapest is O5.", "Relaxing moves the nearest atom, Ti, by 0.38 Å outwards. The distances that shorten by 0.4 Å or more, to under 3.6 Å, are 1 O–Ti from 2.28 to 1.83 Å, 2 La–O from 3.48 to 3.05 Å, 1 La–O from 3.95 to 3.46 Å, 1 O–O from 3.91 to 3.30 Å and 4 O–O from 3.95 to 3.48 Å.", "It has a moment of 1.38 μB. This cell's electrons don't divide between the spins in whole numbers, as a lone defect's would, so its moment is unsure. The crystal's gap in r²SCAN is 3.29 eV, and the vacancy leaves 2.0 electrons in levels about 0.1 eV under the conduction band. In so small a cell, the vacancy's energy can lie 0.5 eV from a lone one's.", "A learned potential (PET-OMat) gave DFT its first guesses, and found no other low minimum by pushing the atoms around this vacancy. Also relaxed: O7 from the undistorted crystal, 0.19 eV higher (its largest move is O's 0.42 Å and its highest filled level lies about 3.1 eV above the valence band); O7 from its first guess, 0.27 eV higher (its largest move is O's 0.71 Å, its shortest new contact is La–O at 2.57 Å and its highest filled level lies about 3.3 eV above the valence band); O2, 0.28 eV higher (its largest move is O's 0.29 Å, its shortest new contact is La–O at 3.08 Å and its highest filled level lies about 3.1 eV above the valence band); O3 from the undistorted crystal, 0.34 eV higher; O1, 0.34 eV higher; O4 from its first guess, 0.38 eV higher; O3 from its first guess, 0.44 eV higher; O5 from the undistorted crystal, 0.50 eV higher; O6 from the undistorted crystal, 0.60 eV higher; O4 from the undistorted crystal, 0.76 eV higher; O6 from its first guess, 0.91 eV higher.", "The remaining notes are on the crystal's structure and ground state.", "The crystal lies 7 meV per atom above another structure of this formula, a measured one (COD 1001022) in space group P2_1."]}, "run_times": {"this_property": ["The learned potential PET-OMat, relaxations of a supercell with a vacancy (131 atoms, 7 defect positions): 5.5 min on 16 vCPUs (AMD EPYC).", "r²SCAN relaxation in a fixed cell, 23 runs (6 k-points): from 2.0 min (132 atoms, 8 steps) to 9.2 min (131 atoms, spin-polarised, 9 steps) on 16 vCPUs (AMD EPYC), summing to 96 min.", "r²SCAN single point, 45 runs: from 22 s (22 atoms, 96 k-points) to 5.5 min (131 atoms, 6 k-points, spin-polarised) on 16 vCPUs (AMD EPYC), summing to 2.3 h.", "r²SCAN single point (22 atoms, 36 k-points): 26 s on 4 vCPUs (AMD EPYC).", "Together these used 64 vCPU-hours.", "Its runs, timed or not, include those on the perfect crystal, but not any shared ones behind its element's energy."]}}